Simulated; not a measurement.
{"formula": "Sr3Ag2Ga4", "space_group": "C2/m", "property": "optical response and colour of a metal", "method": {"name": "r²SCAN", "program": "dft", "known_error": "In our tests on 21 metals, its reflectance near 633 nm missed the measured one by 4 percentage points in the median, but by 19 to 28 in copper, TiN and AuAl₂, and in an earlier test by 38 in VN."}, "notes": ["The spectrum is that of independent particles, without local fields or spin–orbit coupling. The free electrons' damping isn't calculated, but taken as 0.1 eV. The transitions between bands are smeared by 0.1 eV, and their lifetimes, which would smooth peaks and dips, are left out.", "A reflectance is a flat surface's at normal incidence, and the colour is that of its mirror reflection in daylight. They and ε are means over polarisations. The film is free-standing and has that mean ε, and the sunlight is AM1.5G. The sphere is far smaller than the wavelength, and a value for a range is a mean over photon energy.", "r²SCAN puts the filled d bands of Ag too high, so any transitions from them begin too low, in a true metal by some tenths of an eV.", "The lowest plasmon is taken as the first energy at which ε₁ rises through zero with an ε₂ under 2, or under 5 if that zero is sharp. The strongest peak of energy loss can lie far higher. Over 8 eV ε₁ often grazes zero, so the plasmon can be many eV wide, and another zero could have counted. Its energy hasn't been tested against measurement."], "structure": {"cell": {"a": 11.6, "b": 4.556, "c": 9.03, "beta": 106.73}, "sites": [["Sr", "2a", 0, 0, 0], ["Sr", "4i", 0.3251, 0, 0.3386], ["Ag", "4i", 0.3956, 0, 0.7264], ["Ga", "4i", 0.0386, 0, 0.3803], ["Ga", "4i", 0.2675, 0, 0.937]], "relaxed_in": "r²SCAN", "starting_structure": "a calculated one from the Alexandria database"}, "values": {"unscreened_plasma_energy_of_free_electrons_eV": 3.73, "least_unscreened_plasma_energy_over_polarisations_eV": 2.75, "polarisation_of_plasmon_and_onset": "in the direction in which the crystal conducts best", "lowest_plasmon_eV": 11.46, "interband_onset_eV": null, "reflectance_percent": {"450 nm": 48, "550 nm": 62, "633 nm": 67, "650 nm": 67}, "permittivity_at_633_nm": {"ε1": -10, "ε2": 13}, "interband_ε2": {"0.5 eV": 50, "0.75 eV": 46, "1 eV": 28, "1.25 eV": 26, "1.5 eV": 23, "2 eV": 12, "3 eV": 4.6, "5 eV": 4.5}, "plasmonic_quality_−ε1/ε2_at_633_nm": 0.81, "colour_CIELAB": {"L*": 83, "a*": -2, "b*": 13, "C*": 13}, "sunlight_absorbed_by_an_opaque_piece_percent": 37, "daylight_through_a_10_nm_film_percent": 39, "width_of_hyperbolic_range_eV": 0.0, "absorption_of_a_small_sphere_in_water_um2_per_um3": {"400 to 700 nm": 35, "700 to 1350 nm": 5.4}, "mean_interband_ε2_from_800_to_2500_nm": 34}, "ground_state": {"method": "r²SCAN", "program": "dft", "energy_above_hull_meV_per_atom": 52, "magnetic_order": "none"}, "notes_on_the_results": {"notes": ["The free electrons' plasma energy is 3.73 eV (4.3 along b, 3.9 perpendicular to the ab plane and 2.8 along a). The plasmon is given for light polarised in the direction in which the crystal conducts best. With the transitions between bands, the lowest plasmon lies at 11.46 eV, where that polarisation's ε₁ rises through zero and ε₂, with the free electrons' part, is 0.62.", "Up to 8 eV, the mean ε₂ of the transitions between bands has a local peak of 7.3 at 3.6 eV. For light polarised in the direction in which the crystal conducts best, the ε₂ of the transitions between bands is already over 1 at 0.3 eV, the lowest energy that is looked at, so no onset is given. A clear window, in which it stays under 1 just above the plasmon, is looked for only where the plasmon lies under 5 eV.", "At 633 nm, depending on the polarisation, the reflectance runs from 65 to 68%, a contrast of 3 points.", "Between 0.5 and 5 eV, a small sphere of it in water absorbs with its most prominent peak at 2.76 eV, where its cross-section for each volume is 56 μm² per μm³ and ε is −2.8 + 4.1i for the polarisation that absorbs most. By 5 eV that cross-section has risen further, to 92. The sphere's plasmon needs ε₁ near −3.5 and a small ε₂.", "From 2.85 eV to 6.37 eV, ε₁ is negative for one polarisation and positive for another, and that is the widest of several such stretches. But to count as hyperbolic it has to be larger in size than ε₂ in both, and no such range is 0.05 eV wide. Within that stretch it comes nearest at 3.05 eV, where ε is −3.0 + 5.6i along b and 2.5 + 4.8i at 12° from c."]}, "run_times": {"this_property": ["r²SCAN single point with independent-particle optics (9 atoms, 288 k-points, 144-point k-mesh for the optics, 140 bands, k·p interpolation between the k-points): 2.4 min on 4 vCPUs (AMD EPYC)."]}}